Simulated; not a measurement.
{"formula": "Ba3Pt", "space_group": "Cmmm", "property": "electric field gradients and quadrupole couplings", "method": {"name": "r²SCAN+rVV10", "program": "our DFT code", "known_error": "In our tests on 74 crystals, 83 quadrupole couplings of various elements lay typically 10% from the measured ones, and within 25% four times in five, though small ones can be far off."}, "notes": ["The gradients are for atoms at rest. Vzz is the tensor's principal value of largest size. A coupling is the size of eQVzz/h, for the isotope's tabulated quadrupole moment Q (Stone, IAEA, INDC(NDS)-0833, 2021). A site's number counts its element's sites in the structure's order. The gradients are calculated with harder PAW data than usual, which can change the gradients at elements other than Pt by about a tenth.", "Spin–orbit coupling is left out, which can move the gradients at and beside Pt. In our tests it moved some heavy elements' by next to nothing, and Bi's in Bi₂Se₃ by over half.", "The gradient at Pt is what is left of large parts that cancel. In our repeats of gradients over 0.3 × 10²¹ V/m² that passed our other checks, our DFT code's and VASP's sizes differed by over a quarter at 3 of 36 sites of Pd and 12 of 55 of Pt."], "caution": "Some of these results are doubtful; see the notes after them.", "values": {"sites": {"Ba1": {"Vzz_1e21_V_per_m2": -10.0, "asymmetry": 0.68, "isotope": "137Ba", "quadrupole_coupling_size_MHz": 57.3, "highest_NQR_line_MHz": 30.8}, "Ba2": {"Vzz_1e21_V_per_m2": 6.27, "asymmetry": 0.26, "isotope": "137Ba", "quadrupole_coupling_size_MHz": 35.8, "highest_NQR_line_MHz": 18.1}}}, "structure": {"cell": {"a": 6.391, "b": 13.916, "c": 4.503}, "sites": [["Ba", "2a", 0, 0, 0], ["Ba", "4j", 0, 0.3497, 0.5], ["Pt", "2b", 0.5, 0, 0]], "relaxed_in": "r²SCAN+rVV10", "starting_structure": "a calculated one from the Alexandria database"}, "ground_state": {"method": "r²SCAN+rVV10", "program": "our DFT code", "energy_above_hull_meV_per_atom": 52, "magnetic_order": "none"}, "notes_on_the_results": {"notes": ["By Löwdin's projections, Pt's d orbitals hold 9.17 electrons, and dxy + dx²−y² − (dxz + dyz)/2 − dz² is −0.01, with z along the axis of Vzz. These counts move charge from anions to cations, so they compare only between sites with like neighbours, and to about 0.03 electron. A positive imbalance makes Vzz more positive, but uneven p orbitals, which aren't counted, often outweigh it.", "At Ba1 and Ba2, a coarser mesh of k-points may change the gradient by up to a quarter, or by 0.04 × 10²¹ V/m² where it is small.", "The remaining notes are on the crystal's structure and ground state.", "The crystal lies 52 meV per atom above another structure of this formula, one from our own calculations in space group R-3."]}, "run_times": {"this_property": ["Our DFT code, r²SCAN+rVV10 single point with electric field gradients, 2 runs (4 atoms, 800 eV cutoff): 38 s (1,944 k-points) and 2.1 min (4,992 k-points) on 16 vCPUs (AMD EPYC).", "Our DFT code, r²SCAN+rVV10 single point (4 atoms, 1,152 k-points): 12 s on 16 vCPUs (AMD EPYC).", "Together these used 47 vCPU-minutes."]}}